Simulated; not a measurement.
{"series": "Exchange of X in PX3 with NH3, in the gas", "what_changes": "the ligand X", "about": "These values are gathered from the members' own records, and the series may have further members that aren't given here. A pair of members is compared in the methods that have both. The methods disagree on it if two put it in opposite orders, each by more than any stated margin, and it's otherwise too close to tell if one is within that margin. Signs are counted likewise. A percentage is null where the mean size is within the margin. Agreement between methods doesn't show that they're right.", "quantities": [{"quantity": "the reaction's enthalpy at 298 K, in kJ/mol", "methods_and_checks": ["Single points, in Gaussian bases, on PBE0-D3(BJ) structures, with shared vibrational and spin–orbit terms. CCSD(T) is in a triple-zeta basis, with MP2's correction to quadruple zeta. A member may never have been made. The check that follows covers only the members that are marked as within it. On 30 measured exchange enthalpies (nearly all the mean, per ligand, of replacing all of a centre's halides, methyls or hydrides with HF or water), ωB97M-V is off by a mean of 5 kJ/mol (11%), and passes the marks that were set beforehand."], "members": [{"member": "PH3 (X = H)", "ωB97M-V": 38.4, "PBE0-D3(BJ)": 41.6, "r²SCAN-D4": 39.7, "ωB97M(2)": 40.0, "CCSD(T)": 41.0}, {"member": "PMe3 (X = Me)", "ωB97M-V": -22.7, "PBE0-D3(BJ)": -18.9, "r²SCAN-D4": -21.7, "ωB97M(2)": -21.8, "CCSD(T)": -20.0}, {"member": "PEt3 (X = Et)", "ωB97M-V": -21.7, "PBE0-D3(BJ)": -18.0, "r²SCAN-D4": -21.1, "ωB97M(2)": -20.1, "CCSD(T)": -17.4}, {"member": "PF3 (X = F)", "ωB97M-V": 49.3, "PBE0-D3(BJ)": 42.1, "r²SCAN-D4": 51.2, "ωB97M(2)": 49.2, "CCSD(T)": 48.3}, {"member": "PCl3 (X = Cl)", "ωB97M-V": -4.1, "PBE0-D3(BJ)": -0.2, "r²SCAN-D4": 2.1, "ωB97M(2)": -5.4, "CCSD(T)": -4.4}, {"member": "PBr3 (X = Br)", "ωB97M-V": 0.3, "PBE0-D3(BJ)": 8.1, "r²SCAN-D4": 8.8, "ωB97M(2)": 3.2, "CCSD(T)": 2.8}, {"member": "PI3 (X = I)", "ωB97M-V": 10.5, "PBE0-D3(BJ)": 21.3, "r²SCAN-D4": 19.2, "ωB97M(2)": 16.2, "CCSD(T)": 18.0}, {"member": "P(NMe2)3 (X = NMe2, dimethylamido)", "ωB97M-V": 12.0, "PBE0-D3(BJ)": 9.5, "r²SCAN-D4": 10.0, "ωB97M(2)": 13.0, "CCSD(T)": 13.3}, {"member": "P(NEtMe)3 (X = NEtMe, ethylmethylamido)", "ωB97M-V": 8.8, "PBE0-D3(BJ)": 6.4, "r²SCAN-D4": 6.0, "ωB97M(2)": 9.6, "CCSD(T)": 10.1}, {"member": "P(NEt2)3 (X = NEt2, diethylamido)", "ωB97M-V": 8.6, "PBE0-D3(BJ)": 4.5, "r²SCAN-D4": 3.9, "ωB97M(2)": 8.7, "CCSD(T)": 9.7}, {"member": "P(OMe)3 (X = OMe, methoxo)", "ωB97M-V": 36.6, "PBE0-D3(BJ)": 32.3, "r²SCAN-D4": 38.2, "ωB97M(2)": 38.3, "CCSD(T)": 38.6}, {"member": "P(OEt)3 (X = OEt, ethoxo)", "ωB97M-V": 39.1, "PBE0-D3(BJ)": 35.1, "r²SCAN-D4": 40.5, "ωB97M(2)": 40.5, "CCSD(T)": 41.5}, {"member": "P(OiPr)3 (X = OiPr, isopropoxo)", "ωB97M-V": 43.1, "PBE0-D3(BJ)": 38.7, "r²SCAN-D4": 43.5, "ωB97M(2)": 44.7, "CCSD(T)": 45.4}, {"member": "P(OtBu)3 (X = OtBu, tert-butoxo)", "ωB97M-V": 35.8, "PBE0-D3(BJ)": 29.4, "r²SCAN-D4": 33.2, "ωB97M(2)": 35.4, "CCSD(T)": 36.5}], "agreement": {"margin": 4.0, "all methods": {"on_each_member's_sign": {"agree": 11, "disagree": 0, "too_close_to_tell": 3}, "on_each_pair's_order": {"agree": 69, "disagree": 1, "too_close_to_tell": 21}}, "PBE0-D3(BJ) against ωB97M-V": {"on_each_member's_sign": {"agree": 12, "disagree": 0, "too_close_to_tell": 2}, "on_each_pair's_order": {"agree": 71, "disagree": 0, "too_close_to_tell": 20}, "mean_difference": -0.15, "mean_absolute_difference_as_percent_of_the_mean_size": 20.7, "mean_absolute_difference_in_changes_between_members_as_percent_of_their_mean_size": 23.0}, "r²SCAN-D4 against ωB97M-V": {"on_each_member's_sign": {"agree": 11, "disagree": 0, "too_close_to_tell": 3}, "on_each_pair's_order": {"agree": 71, "disagree": 1, "too_close_to_tell": 19}, "mean_difference": 1.39, "mean_absolute_difference_as_percent_of_the_mean_size": 13.2, "mean_absolute_difference_in_changes_between_members_as_percent_of_their_mean_size": 16.4}, "ωB97M(2) against ωB97M-V": {"on_each_member's_sign": {"agree": 13, "disagree": 0, "too_close_to_tell": 1}, "on_each_pair's_order": {"agree": 77, "disagree": 0, "too_close_to_tell": 14}, "mean_difference": 1.25, "mean_absolute_difference_as_percent_of_the_mean_size": 6.4, "mean_absolute_difference_in_changes_between_members_as_percent_of_their_mean_size": 6.4}, "CCSD(T) against ωB97M-V": {"on_each_member's_sign": {"agree": 13, "disagree": 0, "too_close_to_tell": 1}, "on_each_pair's_order": {"agree": 76, "disagree": 0, "too_close_to_tell": 15}, "mean_difference": 2.1, "mean_absolute_difference_as_percent_of_the_mean_size": 9.7, "mean_absolute_difference_in_changes_between_members_as_percent_of_their_mean_size": 7.9}}}, {"quantity": "the saddle point's enthalpy over the separate reactants at 298 K, in kJ/mol", "methods_and_checks": ["Single points, in Gaussian bases, on PBE0-D3(BJ) structures, with shared vibrational and spin–orbit terms. CCSD(T) is in a triple-zeta basis, with MP2's correction to quadruple zeta. A member may never have been made. The check that follows covers only the members that are marked as within it. A check on 9 measured activation energies (of β-hydride elimination from alkyls of B, Al and Ga, and of the decay of SiH4, Si2H6 and GeH4) missed its marks, as only 5 gave a saddle in PBE0. With ωB97M-V added for such saddles, 9 of the same cases give one, and ωB97M-V is off by a mean of 10 kJ/mol (6.3%), and most on Si2H6, whose saddle lies under its products. Its changes between like molecules are 83% off, and too few are clear for a verdict. Any complex of the two reactants isn't calculated here. Where a Lewis acid meets a base such as NH3 or H2O, the barrier from their complex can be higher by 100 kJ/mol or more."], "members": [{"member": "PH3 (X = H)", "ωB97M-V": 258.9, "PBE0-D3(BJ)": 241.7, "r²SCAN-D4": 243.7, "ωB97M(2)": 266.0, "CCSD(T)": 268.9}, {"member": "PMe3 (X = Me)", "ωB97M-V": 284.5, "PBE0-D3(BJ)": 273.7, "r²SCAN-D4": 271.5, "ωB97M(2)": 290.0, "CCSD(T)": 289.7}, {"member": "PEt3 (X = Et)", "ωB97M-V": 285.9, "PBE0-D3(BJ)": 274.8, "r²SCAN-D4": 271.7, "ωB97M(2)": 291.6, "CCSD(T)": 291.3}, {"member": "PF3 (X = F)", "ωB97M-V": 109.4, "PBE0-D3(BJ)": 97.5, "r²SCAN-D4": 96.4, "ωB97M(2)": 113.7, "CCSD(T)": 120.9}, {"member": "PCl3 (X = Cl)", "ωB97M-V": 37.4, "PBE0-D3(BJ)": 27.5, "r²SCAN-D4": 26.9, "ωB97M(2)": 38.1, "CCSD(T)": 41.6}, {"member": "PBr3 (X = Br)", "ωB97M-V": 26.1, "PBE0-D3(BJ)": 18.1, "r²SCAN-D4": 17.5, "ωB97M(2)": 26.5, "CCSD(T)": 27.8}, {"member": "PI3 (X = I)", "ωB97M-V": 30.9, "PBE0-D3(BJ)": 24.2, "r²SCAN-D4": 23.1, "ωB97M(2)": 32.0, "CCSD(T)": 35.5}, {"member": "P(NMe2)3 (X = NMe2, dimethylamido)", "ωB97M-V": 186.1, "PBE0-D3(BJ)": 177.3, "r²SCAN-D4": 170.2, "ωB97M(2)": 186.5, "CCSD(T)": 184.8}, {"member": "P(NEt2)3 (X = NEt2, diethylamido)", "ωB97M-V": 210.3, "PBE0-D3(BJ)": 205.7, "r²SCAN-D4": 193.4, "ωB97M(2)": 212.9}, {"member": "P(OMe)3 (X = OMe, methoxo)", "ωB97M-V": 193.3, "PBE0-D3(BJ)": 181.1, "r²SCAN-D4": 176.1, "ωB97M(2)": 196.8, "CCSD(T)": 198.7}, {"member": "P(OEt)3 (X = OEt, ethoxo)", "ωB97M-V": 205.9, "PBE0-D3(BJ)": 196.1, "r²SCAN-D4": 193.7, "ωB97M(2)": 209.5, "CCSD(T)": 211.4}, {"member": "P(OiPr)3 (X = OiPr, isopropoxo)", "ωB97M-V": 209.6, "PBE0-D3(BJ)": 200.5, "r²SCAN-D4": 197.6, "ωB97M(2)": 213.7, "CCSD(T)": 215.2}, {"member": "P(OtBu)3 (X = OtBu, tert-butoxo)", "ωB97M-V": 153.1, "PBE0-D3(BJ)": 143.9, "r²SCAN-D4": 140.9, "ωB97M(2)": 153.8, "CCSD(T)": 156.7}], "agreement": {"margin": 4.0, "all methods": {"on_each_member's_sign": {"agree": 13, "disagree": 0}, "on_each_pair's_order": {"agree": 72, "disagree": 1, "too_close_to_tell": 5}}, "PBE0-D3(BJ) against ωB97M-V": {"on_each_member's_sign": {"agree": 13, "disagree": 0}, "on_each_pair's_order": {"agree": 73, "disagree": 0, "too_close_to_tell": 5}, "mean_difference": -9.95, "mean_absolute_difference_as_percent_of_the_mean_size": 5.9, "mean_absolute_difference_in_changes_between_members_as_percent_of_their_mean_size": 3.1}, "r²SCAN-D4 against ωB97M-V": {"on_each_member's_sign": {"agree": 13, "disagree": 0}, "on_each_pair's_order": {"agree": 73, "disagree": 0, "too_close_to_tell": 5}, "mean_difference": -13.0, "mean_absolute_difference_as_percent_of_the_mean_size": 7.7, "mean_absolute_difference_in_changes_between_members_as_percent_of_their_mean_size": 3.2}, "ωB97M(2) against ωB97M-V": {"on_each_member's_sign": {"agree": 13, "disagree": 0}, "on_each_pair's_order": {"agree": 74, "disagree": 0, "too_close_to_tell": 4}, "mean_difference": 3.05, "mean_absolute_difference_as_percent_of_the_mean_size": 1.8, "mean_absolute_difference_in_changes_between_members_as_percent_of_their_mean_size": 2.5}, "CCSD(T) against ωB97M-V": {"on_each_member's_sign": {"agree": 12, "disagree": 0}, "on_each_pair's_order": {"agree": 64, "disagree": 0, "too_close_to_tell": 2}, "mean_difference": 5.12, "mean_absolute_difference_as_percent_of_the_mean_size": 3.2, "mean_absolute_difference_in_changes_between_members_as_percent_of_their_mean_size": 3.2}}}]}